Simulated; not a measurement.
{"formula": "BiPO4", "space_group": "P2_1/c", "property": "infrared spectrum", "method": {"name": "r²SCAN, from the harmonic vibrations at Γ and the Born charges", "program": "dft", "known_error": "In our tests of r²SCAN on 200 measured infrared and Raman lines of 41 crystals, half of the frequencies were within 1.6% and nine in ten within 7%, soft ones worst, but no intensity was compared with a measurement."}, "notes": ["By symmetry, the optical modes are 18Ag + 18Bg, seen in Raman spectra alone; and 17Au + 16Bu, seen in infrared spectra alone.", "Only a few kinds of bond are examined in naming a mode's motion, so it may also stretch others.", "The lines are at their harmonic, transverse frequencies. Stability away from Γ wasn't calculated. Intensities are areas, averaged over directions and for a mole of the formula as it's written. A relative one has the largest as 100, and is null where symmetry forbids the line. Brackets give the direction of the field that is absorbed. Only the main shares of the kinetic energy are given.", "The values leave out spin–orbit coupling.", "The remaining notes are on the crystal's structure and ground state.", "With spin–orbit coupling a gap in r²SCAN is usually too narrow, so it needn't be nearer the real one than the gap without."], "structure": {"cell": {"a": 6.486, "b": 6.966, "c": 8.172, "beta": 126.43}, "sites": [["Bi", "4e", 0.1979, 0.1429, 0.2858], ["P", "4e", 0.315, 0.6623, 0.2018], ["O", "4e", 0.1418, 0.6577, 0.6233], ["O", "4e", 0.1814, 0.5067, 0.2393], ["O", "4e", 0.3542, 0.6014, 0.0376], ["O", "4e", 0.4072, 0.2042, 0.1155]], "relaxed_in": "r²SCAN", "starting_structure": "a calculated one from the Materials Project"}, "values": {"infrared_active_lines": 33, "strongest_line_cm-1": 1058, "its_intensity_km_per_mol": 1057, "total_intensity_km_per_mol": 6044, "highest_polar_longitudinal_frequency_cm-1": 1155, "lines": [{"frequency_cm-1": 52, "symmetry": "Ag", "relative_intensity": null, "raman_active": true, "kinetic_energy": "Bi 98%"}, {"frequency_cm-1": 60, "symmetry": "Au (∥ b)", "relative_intensity": 8, "raman_active": false, "kinetic_energy": "Bi 87%"}, {"frequency_cm-1": 63, "symmetry": "Ag", "relative_intensity": null, "raman_active": true, "kinetic_energy": "Bi 98%"}, {"frequency_cm-1": 64, "symmetry": "Bu (⊥ b)", "relative_intensity": 34, "raman_active": false, "kinetic_energy": "Bi 45%, O 39%, P 16%", "motion": "stretches Bi–O"}, {"frequency_cm-1": 73, "symmetry": "Bg", "relative_intensity": null, "raman_active": true, "kinetic_energy": "Bi 97%"}, {"frequency_cm-1": 86, "symmetry": "Au (∥ b)", "relative_intensity": 4, "raman_active": false, "kinetic_energy": "Bi 84%"}, {"frequency_cm-1": 89, "symmetry": "Bg", "relative_intensity": null, "raman_active": true, "kinetic_energy": "Bi 82%, O 16%"}, {"frequency_cm-1": 98, "symmetry": "Ag", "relative_intensity": null, "raman_active": true, "kinetic_energy": "Bi 87%"}, {"frequency_cm-1": 100, "symmetry": "Bu (⊥ b)", "relative_intensity": 12, "raman_active": false, "kinetic_energy": "Bi 79%, O 16%"}, {"frequency_cm-1": 101, "symmetry": "Au (∥ b)", "relative_intensity": 31, "raman_active": false, "kinetic_energy": "Bi 48%, O 39%", "motion": "stretches Bi–O"}, {"frequency_cm-1": 102, "symmetry": "Bg", "relative_intensity": null, "raman_active": true, "kinetic_energy": "Bi 88%"}, {"frequency_cm-1": 130, "symmetry": "Ag", "relative_intensity": null, "raman_active": true, "kinetic_energy": "O 70%, P 24%", "motion": "shifts PO₄ groups"}, {"frequency_cm-1": 136, "symmetry": "Bg", "relative_intensity": null, "raman_active": true, "kinetic_energy": "O 73%, Bi 24%", "motion": "turns PO₄ groups"}, {"frequency_cm-1": 147, "symmetry": "Bu (⊥ b)", "relative_intensity": 18, "raman_active": false, "kinetic_energy": "O 71%, Bi 19%"}, {"frequency_cm-1": 156, "symmetry": "Au (∥ b)", "relative_intensity": 0, "raman_active": false, "kinetic_energy": "O 78%, P 21%", "motion": "shifts PO₄ groups"}, {"frequency_cm-1": 165, "symmetry": "Bu (⊥ b)", "relative_intensity": 36, "raman_active": false, "kinetic_energy": "O 71%", "motion": "shifts PO₄ groups"}, {"frequency_cm-1": 167, "symmetry": "Ag", "relative_intensity": null, "raman_active": true, "kinetic_energy": "O 67%, P 29%", "motion": "shifts PO₄ groups"}, {"frequency_cm-1": 174, "symmetry": "Bg", "relative_intensity": null, "raman_active": true, "kinetic_energy": "O 87%", "motion": "turns PO₄ groups"}, {"frequency_cm-1": 176, "symmetry": "Au (∥ b)", "relative_intensity": 0, "raman_active": false, "kinetic_energy": "O 76%, P 23%", "motion": "shifts PO₄ groups"}, {"frequency_cm-1": 177, "symmetry": "Ag", "relative_intensity": null, "raman_active": true, "kinetic_energy": "O 91%", "motion": "turns PO₄ groups"}, {"frequency_cm-1": 178, "symmetry": "Ag", "relative_intensity": null, "raman_active": true, "kinetic_energy": "O 85%", "motion": "stretches Bi–O"}, {"frequency_cm-1": 186, "symmetry": "Bg", "relative_intensity": null, "raman_active": true, "kinetic_energy": "O 86%", "motion": "stretches Bi–O"}, {"frequency_cm-1": 195, "symmetry": "Bu (⊥ b)", "relative_intensity": 0, "raman_active": false, "kinetic_energy": "O 88%", "motion": "turns PO₄ groups"}, {"frequency_cm-1": 206, "symmetry": "Bg", "relative_intensity": null, "raman_active": true, "kinetic_energy": "O 70%, P 27%", "motion": "shifts PO₄ groups"}, {"frequency_cm-1": 208, "symmetry": "Au (∥ b)", "relative_intensity": 3, "raman_active": false, "kinetic_energy": "O 90%", "motion": "turns PO₄ groups"}, {"frequency_cm-1": 220, "symmetry": "Bu (⊥ b)", "relative_intensity": 1, "raman_active": false, "kinetic_energy": "O 88%", "motion": "turns PO₄ groups"}, {"frequency_cm-1": 225, "symmetry": "Bg", "relative_intensity": null, "raman_active": true, "kinetic_energy": "O 72%, P 28%", "motion": "shifts PO₄ groups"}, {"frequency_cm-1": 228, "symmetry": "Au (∥ b)", "relative_intensity": 0, "raman_active": false, "kinetic_energy": "O 93%", "motion": "turns PO₄ groups"}, {"frequency_cm-1": 237, "symmetry": "Ag", "relative_intensity": null, "raman_active": true, "kinetic_energy": "O 86%", "motion": "turns PO₄ groups"}, {"frequency_cm-1": 255, "symmetry": "Au (∥ b)", "relative_intensity": 0, "raman_active": false, "kinetic_energy": "O 94%", "motion": "turns PO₄ groups"}, {"frequency_cm-1": 262, "symmetry": "Bu (⊥ b)", "relative_intensity": 2, "raman_active": false, "kinetic_energy": "O 98%", "motion": "turns PO₄ groups"}, {"frequency_cm-1": 274, "symmetry": "Bg", "relative_intensity": null, "raman_active": true, "kinetic_energy": "O 87%", "motion": "turns PO₄ groups"}, {"frequency_cm-1": 282, "symmetry": "Ag", "relative_intensity": null, "raman_active": true, "kinetic_energy": "O 98%", "motion": "turns PO₄ groups"}, {"frequency_cm-1": 372, "symmetry": "Bu (⊥ b)", "relative_intensity": 0, "raman_active": false, "kinetic_energy": "O 99%", "motion": "bends PO₄ groups"}, {"frequency_cm-1": 382, "symmetry": "Au (∥ b)", "relative_intensity": 0, "raman_active": false, "kinetic_energy": "O 96%", "motion": "bends PO₄ groups"}, {"frequency_cm-1": 384, "symmetry": "Bg", "relative_intensity": null, "raman_active": true, "kinetic_energy": "O 100%", "motion": "bends PO₄ groups"}, {"frequency_cm-1": 401, "symmetry": "Ag", "relative_intensity": null, "raman_active": true, "kinetic_energy": "O 99%", "motion": "bends PO₄ groups"}, {"frequency_cm-1": 455, "symmetry": "Ag", "relative_intensity": null, "raman_active": true, "kinetic_energy": "O 95%", "motion": "bends PO₄ groups"}, {"frequency_cm-1": 467, "symmetry": "Au (∥ b)", "relative_intensity": 0, "raman_active": false, "kinetic_energy": "O 91%", "motion": "bends PO₄ groups"}, {"frequency_cm-1": 482, "symmetry": "Bu (⊥ b)", "relative_intensity": 0, "raman_active": false, "kinetic_energy": "O 94%", "motion": "bends PO₄ groups"}, {"frequency_cm-1": 487, "symmetry": "Bg", "relative_intensity": null, "raman_active": true, "kinetic_energy": "O 95%", "motion": "bends PO₄ groups"}, {"frequency_cm-1": 519, "symmetry": "Au (∥ b)", "relative_intensity": 10, "raman_active": false, "kinetic_energy": "O 78%, P 22%", "motion": "bends PO₄ groups"}, {"frequency_cm-1": 519, "symmetry": "Ag", "relative_intensity": null, "raman_active": true, "kinetic_energy": "O 77%, P 23%", "motion": "bends PO₄ groups"}, {"frequency_cm-1": 537, "symmetry": "Bu (⊥ b)", "relative_intensity": 19, "raman_active": false, "kinetic_energy": "O 72%, P 28%", "motion": "bends PO₄ groups"}, {"frequency_cm-1": 547, "symmetry": "Au (∥ b)", "relative_intensity": 1, "raman_active": false, "kinetic_energy": "O 80%, P 19%", "motion": "bends PO₄ groups"}, {"frequency_cm-1": 550, "symmetry": "Ag", "relative_intensity": null, "raman_active": true, "kinetic_energy": "O 73%, P 27%", "motion": "bends PO₄ groups"}, {"frequency_cm-1": 552, "symmetry": "Bg", "relative_intensity": null, "raman_active": true, "kinetic_energy": "O 80%, P 20%", "motion": "bends PO₄ groups"}, {"frequency_cm-1": 558, "symmetry": "Bu (⊥ b)", "relative_intensity": 0, "raman_active": false, "kinetic_energy": "O 82%, P 17%", "motion": "bends PO₄ groups"}, {"frequency_cm-1": 565, "symmetry": "Bg", "relative_intensity": null, "raman_active": true, "kinetic_energy": "O 79%, P 20%", "motion": "bends PO₄ groups"}, {"frequency_cm-1": 586, "symmetry": "Bu (⊥ b)", "relative_intensity": 39, "raman_active": false, "kinetic_energy": "O 67%, P 33%", "motion": "bends PO₄ groups"}, {"frequency_cm-1": 591, "symmetry": "Ag", "relative_intensity": null, "raman_active": true, "kinetic_energy": "O 70%, P 29%", "motion": "bends PO₄ groups"}, {"frequency_cm-1": 596, "symmetry": "Bg", "relative_intensity": null, "raman_active": true, "kinetic_energy": "O 73%, P 26%", "motion": "bends PO₄ groups"}, {"frequency_cm-1": 601, "symmetry": "Au (∥ b)", "relative_intensity": 0, "raman_active": false, "kinetic_energy": "O 69%, P 30%", "motion": "bends PO₄ groups"}, {"frequency_cm-1": 918, "symmetry": "Bu (⊥ b)", "relative_intensity": 66, "raman_active": false, "kinetic_energy": "O 73%, P 27%", "motion": "stretches P–O"}, {"frequency_cm-1": 930, "symmetry": "Au (∥ b)", "relative_intensity": 25, "raman_active": false, "kinetic_energy": "O 69%, P 31%", "motion": "stretches P–O antisymmetrically"}, {"frequency_cm-1": 931, "symmetry": "Ag", "relative_intensity": null, "raman_active": true, "kinetic_energy": "O 73%, P 27%", "motion": "stretches P–O antisymmetrically"}, {"frequency_cm-1": 946, "symmetry": "Au (∥ b)", "relative_intensity": 36, "raman_active": false, "kinetic_energy": "O 85%, P 15%", "motion": "stretches P–O"}, {"frequency_cm-1": 947, "symmetry": "Bg", "relative_intensity": null, "raman_active": true, "kinetic_energy": "O 95%", "motion": "stretches P–O"}, {"frequency_cm-1": 952, "symmetry": "Bu (⊥ b)", "relative_intensity": 22, "raman_active": false, "kinetic_energy": "O 82%, P 18%", "motion": "stretches P–O"}, {"frequency_cm-1": 968, "symmetry": "Ag", "relative_intensity": null, "raman_active": true, "kinetic_energy": "O 91%", "motion": "stretches P–O"}, {"frequency_cm-1": 986, "symmetry": "Ag", "relative_intensity": null, "raman_active": true, "kinetic_energy": "O 58%, P 42%", "motion": "stretches P–O antisymmetrically"}, {"frequency_cm-1": 988, "symmetry": "Bg", "relative_intensity": null, "raman_active": true, "kinetic_energy": "O 63%, P 37%", "motion": "stretches P–O antisymmetrically"}, {"frequency_cm-1": 993, "symmetry": "Bu (⊥ b)", "relative_intensity": 33, "raman_active": false, "kinetic_energy": "O 61%, P 39%", "motion": "stretches P–O antisymmetrically"}, {"frequency_cm-1": 995, "symmetry": "Au (∥ b)", "relative_intensity": 55, "raman_active": false, "kinetic_energy": "O 60%, P 40%", "motion": "stretches P–O antisymmetrically"}, {"frequency_cm-1": 1017, "symmetry": "Bg", "relative_intensity": null, "raman_active": true, "kinetic_energy": "O 57%, P 43%", "motion": "stretches P–O antisymmetrically"}, {"frequency_cm-1": 1044, "symmetry": "Ag", "relative_intensity": null, "raman_active": true, "kinetic_energy": "O 56%, P 44%", "motion": "stretches P–O antisymmetrically"}, {"frequency_cm-1": 1048, "symmetry": "Bg", "relative_intensity": null, "raman_active": true, "kinetic_energy": "O 55%, P 45%", "motion": "stretches P–O antisymmetrically"}, {"frequency_cm-1": 1058, "symmetry": "Bu (⊥ b)", "relative_intensity": 100, "raman_active": false, "kinetic_energy": "O 57%, P 43%", "motion": "stretches P–O antisymmetrically"}, {"frequency_cm-1": 1068, "symmetry": "Au (∥ b)", "relative_intensity": 14, "raman_active": false, "kinetic_energy": "O 58%, P 42%", "motion": "stretches P–O antisymmetrically"}]}, "ground_state": {"method": "r²SCAN", "program": "dft", "energy_above_hull_meV_per_atom": 0, "magnetic_order": "none"}, "notes_on_the_results": {"notes": ["The Born charges, as means over directions and each element's atoms, are 5.06 for Bi, 3.88 for P and −2.23 for O. A line's dipole needn't follow from the mean Born charges, since their principal values run from 3.11 to 4.80 for P and from −3.41 to −0.92 for O.", "The remaining notes are on the crystal's structure and ground state.", "Without spin–orbit coupling, a wide gap in r²SCAN of an oxide of Bi is typically within about 10% of the measured edge of absorption."]}, "run_times": {"this_property": ["r²SCAN DFPT Γ-point phonons, permittivity and Born charges with their ground state (24 atoms, 36 k-points, further k-points of its own for the field's response): 58 s on 16 vCPUs (AMD EPYC)."]}}